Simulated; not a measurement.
{"formula": "Ca2Y2Rh3", "space_group": "R-3m", "property": "plasma frequency and Fermi velocity", "method": {"name": "r²SCAN", "program": "The DFT code and BoltzTraP2 26.3.1", "known_error": "In our tests on 28 metals, its plasma frequencies missed the measured ones by 13% in the median and were mostly too high, most of all in the magnets Fe and FeSn, at 1.7 and 2.6 times the measured."}, "notes": ["BoltzTraP2 interpolated the bands from 396 irreducible k-points. The sums over the Fermi surface are at 300 K, without spin–orbit coupling. The plasma frequency is Drude's, unscreened. All electrons are taken to have one mean free path λ, which isn't calculated. Correlations that make electrons heavier are left out."], "values": {"plasma_frequency_eV": 3.18, "rms_fermi_velocity_1e5_m_per_s": 4.5, "resistivity_times_mean_free_path_1e-16_ohm_m2": 23.0, "lowest_plasma_frequency_eV": 2.82, "highest_plasma_frequency_eV": 3.34, "resistivity_times_mean_free_path_along_best_axis_1e-16_ohm_m2": 21.1, "resistivity_times_mean_free_path_along_worst_axis_1e-16_ohm_m2": 27.9}, "structure": {"cell": {"a": 4.768, "c": 24.442}, "sites": [["Ca", "6c", 0, 0, 0.126], ["Y", "6c", 0, 0, 0.3757], ["Rh", "3a", 0, 0, 0], ["Rh", "6c", 0, 0, 0.2586]], "relaxed_in": "r²SCAN", "starting_structure": "a calculated one from the Alexandria database"}, "ground_state": {"method": "r²SCAN", "program": "dft", "energy_above_hull_meV_per_atom": 54, "magnetic_order": "none"}, "notes_on_the_results": {"notes": ["The plasma frequency is 3.34 eV in the ab plane and 2.82 along c, with a root mean square of 3.18. On their own k-mesh, these sums have 0.44 states per eV and atom at the Fermi level.", "The resistivity times λ is 21.1 × 10⁻¹⁶ Ω m² in the ab plane and 27.9 along c, with a harmonic mean of 23.0."]}, "run_times": {"this_property": ["r²SCAN single point with band energies, 2 runs (7 atoms, 256 k-points): 14 s (bands at 58 k-points) and 22 s (bands at 144 k-points) on 4 vCPUs (AMD EPYC).", "r²SCAN single point with band energies, 3 runs (7 atoms, 256 k-points): from 7 s to 11 s (both of those: bands at 320 k-points) on 16 vCPUs (AMD EPYC), summing to 27 s.", "BoltzTraP2, band interpolation and Boltzmann transport, 3 runs (7 atoms, 5 bands): from 3 s (396 irreducible k-points) to 4 s (144 irreducible k-points) on 4 vCPUs (AMD EPYC), summing to 11 s.", "Together these used 10 vCPU-minutes."]}}